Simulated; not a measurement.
{"film": "CuAl", "face": "η₂-CuAl(001)", "precursor": "Cu(acac)2", "co_reactants": ["AlCl3", "H2"], "abbreviations": {"Hacac": "acetylacetone (enol), C5H8O2", "acac": "acetylacetonate, C5H7O2"}, "about": "A calculated cycle of thermal atomic layer deposition (ALD), in growth on one face of the film itself, so it says nothing of nucleation on another material. Its values are calculated, and use a measurement only where they say so. The precursor and the process may never have been tried, and volatility wasn't calculated. * marks an adsorbed species, (g) a gas and (s) a solid. Formulas show which atoms are joined, and no multiple bonds.", "caveat": "In rev-vdW-DF2's tests of this slab with Cl, CO and an adatom, a finer k-mesh than the energies' moved an energy of adsorption by up to 0.02 eV (1.6%), a wider cell (where the site was the same) by 0.01 eV (1.1%), and more held layers by 0.05 eV (3.6%), where the percentages are of those energies' mean size. The film is taken to be this form of the crystal, though it may grow in another, or be amorphous.", "series": ["Thermal ALD on η₂-CuAl(001) with AlCl3 and then H2, in which the metal's precursor changes", "Thermal ALD on η₂-CuAl(001) from Cu(acac)2, in which the co-reactant changes", "Thermal ALD from Cu(acac)2 and AlCl3 and then H2, in which the film or its face changes"], "conditions": "Cu(acac)2 at 10 Pa for 2 s, then AlCl3 at 100 Pa for 10 s, then H2 at 100 Pa for 10 s, each followed by 5 s in vacuum. Single AlCl3 units are in equilibrium with larger molecules, which are taken to land as such units with no barrier.", "method": {"slab": "The slab was cut from the crystal at rev-vdW-DF2's lattice (a = 12.064, b = 4.085, c = 6.914 Å), and is 11.3 Å thick, with its lowest 70% of atoms held and Al and Cu outermost. That cell is monoclinic, with β = 124.9°. In rev-vdW-DF2 it had the lowest surface energy of 43 endings of 6 low-index faces that aren't polar, each in its smallest cell, at chemical potentials midway between those of the film's equilibria with its two neighbouring solids.", "dft": "Plane-wave PAW DFT in our DFT code. Each adsorbed fragment and each step was calculated alone on a slab about 11 to 14 Å wide. Learned potentials proposed poses and paths, and rev-vdW-DF2 gave the structures and the adsorbates' harmonic vibrations. r²SCAN+rVV10, optB88-vdW and RPBE are single points on those. optB88-vdW is close kin to rev-vdW-DF2, so their agreement shows little. RPBE has no dispersion, and can leave a molecule unbound on those structures, which acts as a false barrier to its landing, so its kinetics means little for bulky precursors.", "network": "The steps were listed by rule: the loss of each ligand, the scissions of small fragments, chosen transfers of H and of ligands, and the ways to volatile products. A step outside that list may be faster. A metal complex or silane that any of our cycles doses is taken only in the pose in which it lands, even where a step makes it on the face. Some have a form that is lower by 0.2 to about 2 eV, so such a step can be far too slow. A larger ligand breaks down only by the one or two routes that a rough search with the learned potential PET-MAD found easiest, and takes H in one order. That choice matters: for one Ru precursor, adding other cycles' carbon fragments cut the growth 7 to 600 times, and the precursor's own deposition thousands of times. The co-reactant by itself runs on all this cycle's steps, which depend on the precursor's ligands, so its own deposit, and whether growth counts as self-limited, can differ greatly between cycles on one face.", "rates": "Harmonic transition-state theory, on the adsorbates' own modes less a saddle's lowest, with those under 50 cm⁻¹ raised to that, and ideal gases with their full entropy. There's no tunnelling, and equivalent paths count once. Diffusion and a molecule's landing in its adsorbed state are assumed to have no barrier. An atom joins or leaves a solid, with no barrier, as a bare adatom. On a flat face a lone one usually lies well above the solid, so the last ligand may leave more easily at a real step or island. A metal atom can also do so with one of the face's O, as at a kink, and in a further run with one halogen. Either can give etching, which may or may not be real. Where DFT's layers of a compound film's own elements, or of Al or Zn, gather into islands, atoms also pass straight between those and the solids, which can speed etching as well as growth, though a step's values are a lone adatom's. Other atoms first have to leave theirs.", "simulation": "Our own mean-field rate equations, with 15 sites a nm² and nothing fitted to measurements, ran from the clean face for up to 100 cycles. Residues can go on building up for thousands, so even a growth that isn't marked as still changing may later fall, or stop. By-products never return, one with a metal, Si or B but no C or H leaves no faster than its vapour pressure in that functional allows (where it isn't also a reactant, and the calculated solids and 100 Pa of O2 can make it up; RPBE's is often many powers of ten above the others', and can give false etching), and the face keeps its structure. In a cycle, residues stay on top and block the face, and a solid that their chemical potentials favour is only noted. The precursor was also run by itself, on the steps that all its cycles on this face share, and once more with its metal's carbides, nitrides, oxides and phosphides free to grow and one atomic layer of the film within reach. Any carbon of its own can also become graphite, with no barrier, in a third such run, and in no other. In those three its own O, and its N except on a nitride, are crowded as its other fragments are. No other solid has a surface of its own, so the model can miss the growth of an oxide that ends a real window. The cycles ended sooner only where they repeated exactly, or were very slow to integrate. Any others are marked as still changing if their deposit varied by over 5% plus 0.005 atoms a nm² in the last 30, unless they swing. A swing's mean can depend on the time steps. The metal and each calculated compound of the film's two elements can grow, with no barrier to nucleation or to mixing, though a bare metal atom reaches a compound only through its pure solid, and one atomic layer of the earlier film can react in each cycle, or in the whole of a reactant's run by itself. Many windows rest on that depth. Bare foreign adatoms that are under 1e-20 a site name no solid, unless the face also holds islands of them, or bare carbon chains.", "crowding": "A fragment's binding weakens as in DFT's layers of it, or of one with the same two or more atoms other than H, and steeply beyond the densest, which a small cell can make too sharp for a large ligand. Any other, and NH3, is raised by the layer's spreading pressure times its van der Waals footprint, and if it's volatile by at most its binding. Any attraction in DFT's layers is left out, unless single atoms gather into islands. A gas with a calculated vapour pressure counts as volatile above 1e-4 Pa, a sharp switch that can itself start or stop the growth. Only this cycle's own layers lend their curves, so another cycle on this face may crowd the same fragment differently. A molecule that may lie on top of the layer takes almost no room, so one that evaporates slowly can pile up past a layer. A metal complex's saddle is raised as its reactants are, and any other by the mean of its two sides. There are no hydrogen bonds between unlike species, so NH3 and H2O are hindered too much. In 5678 of our rev-vdW-DF2 calculations of a fragment or a saddle in a layer of another, made after this rule was chosen, the mean rise was 0.52 eV, and 0.80 eV by this rule, whose mean error was 0.50 eV (77% of the rises' mean size). 40% of those layers were of O, CO, Cl or F, and 75% on pure metals. A full layer can jam, since a step's products need their whole size in it, which can give a false lack of growth. Growth can be very sensitive to those sizes: making one residue 7% smaller cut one cycle's a hundredfold, and giving fragments that differ only in H their own sizes, in place of one, moved some onsets by over 200 K, in several functionals alike. The model also assumes that H crowds only H, that bare metal atoms crowd only each other, that a co-reactant's own O, N, halogen, Si, B, Al or Zn species crowd only each other (but for O beside a halide or oxide precursor), and that all the rest crowd each other. In DFT's layers those groups do crowd each other. The assumption stands in for a real layer's defects and for reactions on top of it, so the groups' amounts can add up to more than a real face holds. One further run has a single group. Where a layer was calculated in two cells, and its lone fragment binds more strongly in the wider one than in the narrower, that gain is left out, as is any smaller repulsion."}, "checks_against_measurements": ["This model missed our pass mark against published processes (70% of each outcome right, and temperatures within 50 K, better than guessing their median and 75% in order). So did an earlier version, whose cases guided its changes. It ran at its own doses, on flat faces, and is fitted to no case, but wasn't built blind to any. Growth counted, self-limited or not, at any temperature that the paper tried, unless one foreign solid stayed favoured. The figures are rev-vdW-DF2's. Its new cases are too few for a pass. Of 6 processes that grew the metal, it grew it in 3, but all of those are just old cases with one more dose. In 6 that grew an oxide or a nitride, it grew no metal, but nothing else either. For 7 precursors, its temperatures of decomposition were a mean 219 K from the published ones (42% of the absolute temperature; +162 K with its sign), or 120 K (23%; +40 K) if their carbon can become graphite, against 85 K for guessing their median. Many of the published ones are only upper bounds, and one is disputed. On the old cases, which are no test of the changes, it grew the metal in 19 of the 24 that did (RPBE in 4, and rev-vdW-DF2 in 2 if every adsorbate crowds every other), and wrongly in 3 of the 11 that didn't. It was off by 78 K (16%; +58 K) in 18 lowest reported temperatures of growth, against 47 K for guessing, and by 267 K (50%; +255 K) in 8 of decomposition, or 126 K (24%; +37 K) with graphite, against 86 K. Temperatures outside 50 to 650 °C count as those ends, and without graphite 9 of the 15 precursors didn't decompose below 650 °C. Most of the processes that grew the metal burn the ligands of Ru, Rh or Ir, and none confirms the model's growth from a chloride, or of a silicide or an aluminide.", "The model also missed our pass mark on published processes for Co, Cu, Ni, Pt, W and four nitrides, with no silicide or aluminide among them. They were listed beforehand, but the model was then changed after runs on closely related cycles, and a few weren't calculated. In rev-vdW-DF2 it grew the metal in 13 of 15 that did (7 if every adsorbate crowds every other, and 4 in RPBE), though two of those were only a Cu precursor's own decomposition. The count stayed at 13 until more of nitrogen's steps were added, which made it 14, but that came after these results had been seen, so the gain is no test. It grew the metal in just 2 of 12 more that had been set aside as poorer tests. It grew a conducting nitride in 2 of 10 that did, and only from 450 °C. Of 28 that gave an oxide, another nitride or nothing, it wrongly grew the conductor in 11 (4 with that crowding), and nothing in 14. With O₂ or O₃ as the only co-reactant, all 12 processes of Co, Cu, Ni and W really gave oxides, but it gave the metal in 7. It was off by a mean 122 K (23% of the absolute temperature; +89 K with its sign) in 11 lowest reported temperatures of growth, most of all on the nitrides, against 79 K for guessing their median. In 11 temperatures of decomposition, many only bounds and none on Cu or Ni, it was off by 264 K (51%; +264 K), or 135 K (26%; +84 K) with graphite, against 66 K. Those figures count as 650 °C the 2 that didn't grow below that, and the 7 that didn't decompose (1 with graphite).", "Against the tabulated enthalpies of 26 whole reactions of 12 precursors (halides, carbonyls and RuO₄), for each molecule of precursor, the mean absolute error was 1.57 eV (47% of the mean size) in rev-vdW-DF2, 1.59 (47%) in r²SCAN+rVV10, 1.94 (57%) in optB88-vdW and 1.76 (52%) in RPBE. Every one was too far uphill in every method, so the methods' spread doesn't show this error. VASP repeated three of them in all but RPBE, and was a further 0.05 to 0.36 eV uphill (2% to 13% of the error). In rev-vdW-DF2, 93 differences between them of over 0.3 eV (5.1 on average) were 15% off, and 95% had the right sign. So rev-vdW-DF2 missed our pass mark (0.5 eV and 15%). For 3 that burn two precursors' ligands, the mean absolute error was 5.53 eV (8.9% of the mean size) in rev-vdW-DF2, 4.46 (7.1%) in r²SCAN+rVV10, 5.67 (9.1%) in optB88-vdW and 4.88 (7.8%) in RPBE. So rev-vdW-DF2 missed our pass mark (the same).", "Against 15 barriers of small molecules on Ru, Rh, Ir and NiAl, derived from measurements (three are those of functionals that match molecular beams, one of them RPBE), the mean absolute error was 0.41 eV (46% of the mean size) in rev-vdW-DF2, 0.50 (55%) in r²SCAN+rVV10, 0.35 (39%) in optB88-vdW and 0.16 (18%) in RPBE. On average rev-vdW-DF2 put the 7 from the gas 0.56 eV (77%) too low, the 5 splittings on the surface 0.29 eV (31%) too low and the 3 recombinations 0.28 eV (22%) too high. In rev-vdW-DF2, 29 differences between them of over 0.2 eV (0.87 on average) were 58% off, and 86% had the right sign. So rev-vdW-DF2 missed our pass mark (0.2 eV and 25%, with differences under 50% off and 85% right in sign). RPBE met it. Trends between faces are barely tested. No measured case had a halogen, a precursor or a large ligand, or was on Mo or a silicide.", "Against 9 binding energies of H, O and small molecules on Ru, Rh and Ir, derived from measurements, the mean absolute error was 0.33 eV (29% of the mean size) in rev-vdW-DF2, 0.49 (43%) in r²SCAN+rVV10, 0.33 (29%) in optB88-vdW and 0.29 (25%) in RPBE. In rev-vdW-DF2, all of them were too strong. RPBE's error is mostly that of NH₃ and two alkanes, which it binds too weakly or not at all. In rev-vdW-DF2, 7 differences between them of over 0.2 eV (0.61 on average) were 25% off, and 100% had the right sign. So rev-vdW-DF2 missed our pass mark (0.2 eV and 25%, with differences under 50% off and 85% right in sign). Trends between faces are barely tested. No measured case had a halogen, a precursor or a large ligand, or was on Mo or a compound."], "this_network": {"fragments": 85, "steps": {"with a saddle": 117, "with no saddle on their lowest proposed path": 1, "with an estimated top": 1, "dropped, since a fragment of theirs falls apart by itself": 1}, "layers": 15}, "how_steps_are_given": "Each functional's list is the reaction energy and the barrier (electronic, in eV), and log10 of the rate constant per second at 200, 300 and 400 °C. All are for the bare face, and count from reactants that lie apart, so crowding changes them. A rate is the constant times each reactant's coverage, and a landing's is for one site at its dose's pressure. The bonds and the prefactor are rev-vdW-DF2's, and the prefactor goes with the electronic barrier at 300 °C. The lists of fastest steps rank only scissions, chosen transfers and desorption, and not additions or most other reverse steps, which may be faster.", "cycle": {"simulation": "rev-vdW-DF2's at 400 °C", "outcome": "no growth of CuAl", "route": "A closed route for one unit of film, which doesn't run at any useful rate. It's pieced together from the commonest steps in any of that simulation's cycles, with a preference for taking up a co-reactant and for ordinary by-products.", "net": {"reaction": "Cu(acac)2(g) + 3/2 [AlCl3]2(g) + 5/2 H2(g) → CuAl(s) + 2 Al(acac)Cl2(g) + 5 HCl(g)", "electronic energy, and free energy at 200, 300 and 400 °C with each gas at 1 bar, in eV": {"rev-vdW-DF2": [0.79, -0.59, -0.88, -1.16], "r²SCAN+rVV10": [1.1, -0.28, -0.57, -0.85], "optB88-vdW": [1.17, -0.21, -0.5, -0.78], "RPBE": [0.69, -0.7, -0.98, -1.26]}, "agreement": "The functionals agree on the sign at 300 °C, where they differ by up to 0.48 eV, or 66% of its mean size.", "by_other_methods": {"about": "Enthalpy at 298 K, partly from measurement. The gases and the solid's free atoms are in each method, in Gaussians, with rev-vdW-DF2's vibrations. The atoms condense by their elements' measured enthalpies of sublimation (CRC Handbook, 2000), and a compound forms from its elements in rev-vdW-DF2. It has no spin–orbit coupling, whose lowering of a heavy atom would put deposition further downhill. No rate or simulation uses it. Against the tabulated enthalpies of 12 reductions of gaseous halides and oxides by H₂, the mean absolute error was 0.46 eV (20% of the mean size) in ωB97M-V, 0.55 (23%) in ωB97M(2) and 0.35 (15%) in CCSD(T). So ωB97M-V missed our pass mark (0.5 eV and 15%). On the 26 reactions by which the slabs' methods were checked, the mean absolute error was 0.72 eV (21% of the mean size) in ωB97M-V, 0.85 (25%) in ωB97M(2) and 0.32 (9.4%) in CCSD(T). On the 3 that burn ligands, the mean absolute error was 1.68 eV (2.7% of the mean size) in ωB97M-V, 1.68 (2.7%) in ωB97M(2) and 0.32 (2.1%) in CCSD(T) (on the 1 that gave a value). No scored case had Rh or Ir.", "enthalpy_at_25_°C_eV": {"ωB97M-V": 1.12, "ωB97M(2)": 0.98}}}, "doses": [{"dose": "Cu(acac)2", "sum": "2 CuAl(s) + Cu(acac)2(g) + 4 Cl* → 3 Cu(s) + 2 Al(acac)Cl2(g)", "steps": [{"step": "Cu(acac)2(g) → Cu(acac)2*", "rev-vdW-DF2": [-4.41, 0.0, 3.7, 3.7, 3.6], "r²SCAN+rVV10": [-4.57, 0.0, 3.7, 3.7, 3.6], "optB88-vdW": [-4.7, 0.0, 3.7, 3.7, 3.6], "RPBE": [-2.29, 0.0, 3.7, 3.7, 3.6]}, {"step": "Cu(acac)2* → Cu(acac)* + acac*, with no saddle by assumption", "note": "Many starts of Cu(acac)2* fell apart as they relaxed on the learned potential PET-MAD, so the simulation lets it split and rejoin with no saddle, beside any path that has one. DFT didn't test that.", "reaction_energy_eV": {"rev-vdW-DF2": -1.12, "r²SCAN+rVV10": -0.99, "optB88-vdW": -1.19, "RPBE": -0.93}}, {"step": "Cu(acac)* → Cu* + acac*", "rev-vdW-DF2": [0.08, 0.61, 7.9, 9.1, 9.9], "r²SCAN+rVV10": [0.22, 0.72, 6.7, 8.1, 9.1], "optB88-vdW": [0.07, 0.62, 7.8, 9.1, 9.9], "RPBE": [-0.35, 0.17, 12.6, 13.0, 13.1], "bonds_at_the_saddle": "Cu–O 3.33 Å", "log10_prefactor": 14.5}, {"step": "Cu* → Cu(s)", "reaction_energy_eV": {"rev-vdW-DF2": -0.56, "r²SCAN+rVV10": -0.84, "optB88-vdW": -0.5, "RPBE": -0.47}}, {"step": "CuAl(s) → Cu(s) + Al*", "times": "2", "reaction_energy_eV": {"rev-vdW-DF2": 0.6, "r²SCAN+rVV10": 0.85, "optB88-vdW": 0.48, "RPBE": 0.65}}, {"step": "Al* + acac* → Al(acac)*", "times": "2", "note": "Its top is the highest of several saddles.", "rev-vdW-DF2": [-0.51, 0.72, 4.9, 6.2, 7.2], "r²SCAN+rVV10": [-0.54, 0.8, 4.0, 5.5, 6.5], "optB88-vdW": [-0.51, 0.75, 4.5, 5.9, 6.9], "RPBE": [0.03, 0.57, 6.5, 7.5, 8.3], "bonds_at_the_saddle": "Al–O 1.79 Å", "log10_prefactor": 12.5}, {"step": "Al(acac)* + Cl* → Al(acac)Cl*", "times": "2", "rev-vdW-DF2": [-0.55, 0.09, 11.1, 11.3, 11.4], "r²SCAN+rVV10": [-0.77, 0.12, 10.8, 11.0, 11.2], "optB88-vdW": [-0.53, 0.09, 11.1, 11.3, 11.4], "RPBE": [-0.64, 0.22, 9.7, 10.1, 10.4], "bonds_at_the_saddle": "Al–Cl 3.36 Å", "log10_prefactor": 12.0}, {"step": "Al(acac)Cl* + Cl* → Al(acac)Cl2*", "times": "2", "rev-vdW-DF2": [0.25, 0.28, 8.9, 9.4, 9.8], "r²SCAN+rVV10": [0.25, 0.33, 8.4, 9.0, 9.4], "optB88-vdW": [0.27, 0.29, 8.9, 9.4, 9.8], "RPBE": [0.47, 0.48, 6.8, 7.7, 8.3], "bonds_at_the_saddle": "Al–Cl 3.30 Å", "log10_prefactor": 11.9}, {"step": "Al(acac)Cl2* → Al(acac)Cl2(g)", "times": "2", "rev-vdW-DF2": [2.38, 2.38, -5.5, -1.1, 1.9], "r²SCAN+rVV10": [2.48, 2.48, -6.6, -2.0, 1.1], "optB88-vdW": [2.6, 2.6, -7.9, -3.1, 0.2], "RPBE": [0.49, 0.49, 13.0, 13.1, 13.1], "log10_prefactor": 19.8}]}, {"dose": "AlCl3", "sum": "3 Cu(s) + 3/2 [AlCl3]2(g) → 3 CuAl(s) + 9 Cl*", "steps": [{"step": "[AlCl3]2(g) → 2 AlCl3*", "times": "3/2", "rev-vdW-DF2": [-3.16, 0.0, 4.6, 3.9, 2.5], "r²SCAN+rVV10": [-3.32, 0.0, 4.7, 4.5, 3.7], "optB88-vdW": [-3.26, 0.0, 4.7, 4.1, 2.8], "RPBE": [-1.91, 0.0, 2.6, 1.1, 0.0]}, {"step": "AlCl3* → AlCl2* + Cl*", "times": "3", "rev-vdW-DF2": [0.15, 0.56, 7.0, 8.0, 8.7], "r²SCAN+rVV10": [0.25, 0.76, 4.9, 6.3, 7.2], "optB88-vdW": [0.13, 0.55, 7.1, 8.1, 8.8], "RPBE": [0.26, 0.75, 5.0, 6.4, 7.3], "bonds_at_the_saddle": "Al–Cl 2.87 Å", "log10_prefactor": 12.9}, {"step": "AlCl2* → AlCl* + Cl*", "times": "3", "rev-vdW-DF2": [0.0, 0.42, 8.9, 9.7, 10.2], "r²SCAN+rVV10": [0.17, 0.71, 5.9, 7.2, 8.1], "optB88-vdW": [-0.07, 0.31, 10.1, 10.6, 11.1], "RPBE": [-0.07, 0.23, 11.0, 11.4, 11.7], "bonds_at_the_saddle": "Al–Cl 3.27 Å", "log10_prefactor": 13.4}, {"step": "AlCl* → Al* + Cl*", "times": "3", "rev-vdW-DF2": [-0.11, 0.31, 9.3, 9.9, 10.3], "r²SCAN+rVV10": [-0.07, 0.44, 7.8, 8.7, 9.2], "optB88-vdW": [-0.15, 0.29, 9.5, 10.0, 10.4], "RPBE": [-0.2, 0.31, 9.2, 9.8, 10.2], "bonds_at_the_saddle": "Al–Cl 3.21 Å", "log10_prefactor": 12.6}, {"step": "Cu(s) + Al* → CuAl(s)", "times": "3", "reaction_energy_eV": {"rev-vdW-DF2": -0.6, "r²SCAN+rVV10": -0.85, "optB88-vdW": -0.48, "RPBE": -0.65}}]}, {"dose": "H2", "sum": "5/2 H2(g) + 5 Cl* → 5 HCl(g)", "steps": [{"step": "H2(g) → H2*", "times": "5/2", "rev-vdW-DF2": [-0.05, 0.0, 5.8, 5.7, 5.7], "r²SCAN+rVV10": [-0.05, 0.0, 5.8, 5.7, 5.7], "optB88-vdW": [-0.06, 0.0, 5.8, 5.7, 5.7], "RPBE": [0.01, 0.01, 5.8, 5.7, 5.7]}, {"step": "H2* → 2 H*", "times": "5/2", "rev-vdW-DF2": [-0.36, 0.49, 6.2, 6.9, 7.3], "r²SCAN+rVV10": [-0.34, 0.64, 4.6, 5.6, 6.2], "optB88-vdW": [-0.46, 0.47, 6.5, 7.1, 7.5], "RPBE": [-0.26, 0.63, 4.7, 5.7, 6.3], "bonds_at_the_saddle": "H–H 0.97 Å", "log10_prefactor": 11.2}, {"step": "Cl* + H* → HCl*", "times": "5", "rev-vdW-DF2": [1.66, 1.69, -4.7, -1.6, 0.5], "r²SCAN+rVV10": [1.69, 1.73, -5.1, -2.0, 0.2], "optB88-vdW": [1.81, 1.86, -6.5, -3.1, -0.8], "RPBE": [1.66, 1.71, -4.9, -1.8, 0.4], "bonds_at_the_saddle": "Cl–H 1.47 Å", "log10_prefactor": 13.2}, {"step": "HCl* → HCl(g)", "times": "5", "rev-vdW-DF2": [0.33, 0.33, 11.0, 11.5, 11.9], "r²SCAN+rVV10": [0.34, 0.34, 10.8, 11.4, 11.8], "optB88-vdW": [0.35, 0.35, 10.8, 11.4, 11.8], "RPBE": [-0.02, 0.0, 13.0, 13.1, 13.1], "log10_prefactor": 14.4}]}]}, "competing_reactions": {"fastest_steps_of_each_reactant_and_ligand": {"Cu(acac)2*": [{"step": "Cu(acac)2* → Cu(acac)* + acac*, with no saddle by assumption", "values": "as above"}, {"step": "Cu(acac)2* → Cu(acac)* + acac*", "rev-vdW-DF2": [-1.12, 0.3, 9.5, 10.1, 10.6], "r²SCAN+rVV10": [-0.99, 0.41, 8.4, 9.2, 9.7], "optB88-vdW": [-1.19, 0.28, 9.8, 10.3, 10.7], "RPBE": [-0.93, 0.0, 13.0, 13.1, 13.1], "bonds_at_the_saddle": "Cu–O 2.88 Å", "log10_prefactor": 12.8}, {"step": "Cu(acac)2* → Cu(CH3C(O)CHC(CH2)O)(acac)* + H*", "rev-vdW-DF2": [-0.75, 0.7, 5.2, 6.2, 7.0], "r²SCAN+rVV10": [-0.74, 0.86, 3.5, 4.8, 5.8], "optB88-vdW": [-0.86, 0.64, 5.9, 6.8, 7.5], "RPBE": [-0.37, 0.86, 3.5, 4.8, 5.8], "bonds_at_the_saddle": "C–H 1.64 Å", "log10_prefactor": 12.4}, {"step": "Cu(acac)2* → Cu(acac)2(g)", "rev-vdW-DF2": [4.41, 4.41, -28.3, -20.1, -14.5], "r²SCAN+rVV10": [4.57, 4.57, -30.0, -21.6, -15.7], "optB88-vdW": [4.7, 4.7, -31.4, -22.7, -16.7], "RPBE": [2.29, 2.29, -5.7, -1.5, 1.4], "log10_prefactor": 18.6}], "AlCl3*": [{"step": "AlCl3* → AlCl2* + Cl*", "values": "as above"}, {"step": "AlCl3* → AlCl3(g)", "rev-vdW-DF2": [2.21, 2.21, -6.3, -2.4, 0.3], "r²SCAN+rVV10": [2.38, 2.38, -8.1, -3.8, -0.9], "optB88-vdW": [2.28, 2.28, -7.0, -3.0, -0.2], "RPBE": [1.41, 1.41, 2.2, 4.6, 6.3], "log10_prefactor": 17.1}], "H2*": [{"step": "H2* → H2(g)", "rev-vdW-DF2": [0.05, 0.05, 12.0, 12.0, 11.9], "r²SCAN+rVV10": [0.05, 0.05, 12.1, 12.0, 11.9], "optB88-vdW": [0.06, 0.06, 11.9, 11.9, 11.8], "RPBE": [-0.01, 0.0, 12.7, 12.5, 12.4], "log10_prefactor": 12.4}, {"step": "H2* → 2 H*", "values": "as above"}], "acac*": [{"step": "acac* → CH3CCHC(CH3)O* + O*", "rev-vdW-DF2": [-0.55, 0.29, 8.9, 9.3, 9.7], "r²SCAN+rVV10": [-0.32, 0.53, 6.4, 7.3, 7.9], "optB88-vdW": [-0.67, 0.15, 10.4, 10.6, 10.7], "RPBE": [-0.16, 0.64, 5.2, 6.2, 7.0], "bonds_at_the_saddle": "C–O 1.98 Å", "log10_prefactor": 11.9}, {"step": "acac* → CH3C(CH)O* + CH3CO*", "rev-vdW-DF2": [0.01, 0.48, 7.0, 7.8, 8.3], "r²SCAN+rVV10": [0.18, 0.67, 5.0, 6.1, 6.9], "optB88-vdW": [-0.09, 0.38, 8.1, 8.6, 9.1], "RPBE": [0.03, 0.72, 4.4, 5.7, 6.5], "bonds_at_the_saddle": "C–C 2.10 Å", "log10_prefactor": 12.0}, {"step": "acac* → CH3C(O)CHC(CH2)O* + H*", "rev-vdW-DF2": [-0.42, 0.75, 5.1, 6.1, 6.9], "r²SCAN+rVV10": [-0.36, 0.93, 3.2, 4.6, 5.6], "optB88-vdW": [-0.51, 0.71, 5.5, 6.5, 7.2], "RPBE": [-0.21, 1.14, 0.9, 2.7, 4.0], "bonds_at_the_saddle": "C–H 1.64 Å", "log10_prefactor": 12.8}]}, "the_precursor_alone": {"about": "One dose and purge of the precursor on the clean face at 400 °C, in rev-vdW-DF2's simulation.", "gases_given_off_less_taken_up_per_nm2": {"Cu(acac)2(g)": -3.9, "H2(g)": 2.8, "CH3CHO(g)": 2.1, "CH2CHCHCCH2(g)": 1.7, "CH3CCH(g)": 0.84, "CH3C(O)CHCCH2(g)": 0.73, "CH2CCHCCH(g)": 0.4}, "left_on_each_nm2": {"O*": 7.2, "Al(acac)*": 2.3, "CHCC*": 1.3, "Cu*": 0.58, "CH3C(O)CHC(CH2)O*": 0.29, "Al*": 0.24}, "one_of_its_routes": "22/5 CuAl(s) + Cu(acac)2(g) → 3/5 Cu9Al4(s) + 2 Al(acac)*", "steps": [{"step": "Cu(acac)2(g) → Cu(acac)2*", "values": "as above"}, {"step": "Cu(acac)2* → Cu(acac)* + acac*, with no saddle by assumption", "values": "as above"}, {"step": "Cu(acac)* → Cu* + acac*", "values": "as above"}, {"step": "Cu* → Cu(s)", "values": "as above"}, {"step": "9/5 CuAl(s) → 1/5 Cu9Al4(s) + Al*", "times": "22/9", "reaction_energy_eV": {"rev-vdW-DF2": 0.4, "r²SCAN+rVV10": 0.63, "optB88-vdW": 0.31, "RPBE": 0.45}}, {"step": "Al* + acac* → Al(acac)*", "times": "2", "values": "as above"}, {"step": "9/4 Cu(s) + Al* → 1/4 Cu9Al4(s)", "times": "4/9", "reaction_energy_eV": {"rev-vdW-DF2": -0.84, "r²SCAN+rVV10": -1.13, "optB88-vdW": -0.69, "RPBE": -0.91}}]}, "by_thermodynamics": {"about": "Each reactant's most favourable overall reaction by itself or with the film, whatever its rate, among the calculated solids and this network's gases, by rev-vdW-DF2's free energy at 300 °C.", "Cu(acac)2": {"reaction": "106/5 CuAl(s) + Cu(acac)2(g) → 37/15 Cu9Al4(s) + 4/3 Al2O3(s) + 13/6 Al4C3(s) + 7/2 CH4(g)", "electronic energy, and free energy at 200, 300 and 400 °C with each gas at 1 bar, in eV": {"rev-vdW-DF2": [-17.23, -18.26, -18.37, -18.51], "r²SCAN+rVV10": [-18.86, -19.88, -20.0, -20.13], "optB88-vdW": [-18.73, -19.76, -19.87, -20.01], "RPBE": [-13.02, -14.05, -14.16, -14.3]}, "agreement": "The functionals agree on the sign at 300 °C, where they differ by up to 5.84 eV, or 32% of its mean size."}, "AlCl3": {"reaction": "AlCl3(g) → 1/2 [AlCl3]2(g)", "electronic energy, and free energy at 200, 300 and 400 °C with each gas at 1 bar, in eV": {"rev-vdW-DF2": [-0.63, -0.22, -0.14, -0.06], "r²SCAN+rVV10": [-0.72, -0.3, -0.23, -0.15], "optB88-vdW": [-0.65, -0.24, -0.16, -0.08], "RPBE": [-0.46, -0.05, 0.03, 0.11]}, "agreement": "The functionals disagree on the sign at 300 °C, where they differ by up to 0.26 eV, or 186% of its mean size."}, "H2": "none"}, "decomposition_in_the_gas": {"method": "Single points in Gaussian bases in our DFT code, on PBE0-D3(BJ) structures, for the single steps that a search with the learned potential OrbMol-v2 found likeliest. Saddles have transition-state theory's rates, and bonds that break without one a ceiling, from rejoining at every collision. The rates are for 10 Pa of the vapour in 100 Pa of N2, and are forward ones alone, so less is lost where the products rejoin. Surfaces, chains and routes of several steps aren't counted, and can be far faster. Against 5 measured rates of silanes' and aluminium alkyls' eliminations at high pressure, the rates were off by a mean factor of 18.1 in ωB97M-V, 19.8 in PBE0-D3(BJ) and 86.0 in r²SCAN-D4. As free-energy barriers, in ωB97M-V, 8 differences between them of over 0.2 eV (0.68 on average) were 29% off, and 100% had the right sign. So ωB97M-V missed our pass mark (tenfold, with differences under 50% off and 85% right in sign). No transition metal's rate was checked, nor the slowing at low pressure. These rates aren't in the simulation.", "Cu(acac)2": {"fastest_at_400_°C": "Cu(acac)2 → Cu(acac) + acac", "log10 of a ceiling on the calculated channels' forward rate per second at 200, 300 and 400 °C": {"ωB97M-V": [-11.2, -6.0, -2.1], "PBE0-D3(BJ)": [-11.6, -6.8, -3.0], "r²SCAN-D4": [-8.2, -4.2, -1.4], "ωB97M(2)": [-9.2, -4.1, -0.4]}}, "AlCl3": {"fastest_at_400_°C": "AlCl3 → AlCl2 + Cl", "log10 of a ceiling on the calculated channels' forward rate per second at 200, 300 and 400 °C": {"ωB97M-V": [-40.4, -30.4, -24.0], "PBE0-D3(BJ)": [-38.6, -28.8, -22.6], "r²SCAN-D4": [-38.8, -29.1, -22.9], "ωB97M(2)": [-39.3, -29.6, -23.4], "CCSD(T)": [-39.3, -29.6, -23.4]}, "notes_on_the_results": {"doubts": ["The splitting of Al2Cl6 isn't counted as decomposition. In ωB97M-V, 0.134% of the formula units in 10 Pa are single AlCl3 at 100 °C, and 99.8% at 400 °C. The total lacks their reactions with each other, and the oligomers' own channels."]}}, "H2": {"fastest_at_400_°C": "H2 → 2 H", "log10 of a ceiling on the calculated channels' forward rate per second at 200, 300 and 400 °C": {"ωB97M-V": [-39.8, -31.6, -25.8], "PBE0-D3(BJ)": [-38.0, -30.1, -24.5], "r²SCAN-D4": [-39.4, -31.3, -25.6], "ωB97M(2)": [-39.8, -31.6, -25.8], "CCSD(T)": [-40.2, -31.9, -26.1]}}}}, "simulated_growth": {"about": "Simulated every 25 °C. Growth is the metal's atoms a nm² in the last cycle, and counts from 0.15. It's unlimited, as in chemical vapour deposition, if it's over 30 or if a dose of the precursor by itself still deposits over a quarter as much after 200 to 1,900 s of it, on the shared steps, which lack any traps or routes that this cycle's add. That deposit may then still be changing, by tenfold or more. What one reactant deposits otherwise is named at about that share, and etching is a net loss of the metal. Such rates assume an endless supply of gas. Self-limited growth needn't be saturated, since the cycle may clear the residues that stop a reactant by itself. A window is where growth is self-limited, the metal's share of the deposit is within 9 at.% of the film's, the precursor doesn't go on depositing with its residues, and no foreign solid is named. One is named only if it's favoured at the end of every dose (in unlimited growth, of the precursor's), among the elements and the incomplete set of compounds, nearly all binary, that were calculated. The face also has to hold over one atom a nm² of each of its foreign elements, even if only in whole ligands, so a solid may be favoured within a window too. Of several, the one that gains most for each of its atoms is named, though another may be more stable. All four functionals put every checked deposition from a halide, a carbonyl or RuO4 too far uphill, by about half of its enthalpy's mean size, so a lack of growth, or etching, may be false even where they agree.", "doubt": "Any metal from the precursor by itself grows at this compound face's rates, though it would soon cover the face, so such growth may be false. As the precursor lands, a ligand already lets go of much of its hold on the metal, so its binding includes that, and its first barriers aren't those of the whole molecule. Whether a search finds such a form is partly chance, and can make similar precursors' binding differ by over 2 eV. The precursor's carbon has no sink in the model's main runs, so any that stays shuts the face, and limits the growth by assumption. A lack of deposition by the precursor alone, or a window's upper end, is therefore no sign that it's stable. In the other limit, if its carbon can also become graphite with no barrier, which may be too easy, the precursor alone still stops up to 650 °C in rev-vdW-DF2. Other residues, or fragments that don't reach bare C, can still shut the face, so that is no sign of stability either. Near or below the simulated amounts of O*, DFT's layers rebuild the face or react, so their saturation is unsure, and a real face may go on reacting.", "rev-vdW-DF2": {"outcomes": {"50 to 325 °C": "no growth of CuAl, with solid Al2O3 favoured", "350 to 550 °C": "no growth of CuAl", "575 to 600 °C": "etching", "625 to 650 °C": "etching; a dose converts or removes nearly all of the main solid within reach, so the amounts may depend on that assumed depth"}, "°C": [100, 150, 200, 250, 300, 350, 400], "Cu in a cycle": [0, 0.019, 0, 0, -0.0091, 0, 0], "Al in a cycle": [0, -0.012, 0, 0, -0.01, 0, 0], "Cu from the precursor alone, with no sink for its carbon": [0, 0, 0, 0, 0, 0, 0], "Cu from the precursor alone, if its residues can form solids, and its carbon graphite, with no barrier": [0, 0, 0, 0, 0, 0, 0], "still_changing_in_the_last_cycle": "125 to 150 and 350 °C", "where_the_film_loses_almost_only_Al,_which_can't_last": "325 °C", "C left in broken ligands by its first dose": [13, 12, 12, 11, 10, 6.0, 5.5], "at_400_°C_where_the_cycles_give_no_growth": {"left_on_each_nm2": {"O*": 11, "Cu*": 8.2, "Cl*": 3.7}, "most_limiting_step": "OH* + H* → H2O*, in the dose and purge of H2. Its barrier on the bare face is 1.30 eV. Made ten times faster both ways, it raises the growth a few cycles later from 0.00063 to 0.0039, the most of 34 tried that pile up no residue. Over the last 20 of 200 more cycles the mean growth is 0.0042 with that haste, and 0.00063 without."}}, "r²SCAN+rVV10": {"outcomes": {"50 to 525 °C": "no growth of CuAl, with solid Al2O3 favoured", "550 to 650 °C": "no growth of CuAl"}, "°C": [100, 150, 200, 250, 300, 350, 400], "Cu in a cycle": [0, 0.0057, 0, 0.0094, 0, 0.0074, 0], "Al in a cycle": [0, 0, 0, -0.0081, 0, 0.0073, 0], "Cu from the precursor alone, with no sink for its carbon": [0, 0, 0, 0, 0, 0, 0], "Cu from the precursor alone, if its residues can form solids, and its carbon graphite, with no barrier": [0, 0, 0, 0, 0, 0, 0], "still_changing_in_the_last_cycle": "75, 250, 375 and 525 °C", "earlier_cycles_that_did_grow_where_the_last_doesn't,_if_ten_or_more": {"175 °C": 13, "200 °C": 14, "225 °C": 25}, "C left in broken ligands by its first dose": [14, 13, 13, 12, 12, 7.7, 5.1], "at_400_°C_where_the_cycles_give_no_growth": {"left_on_each_nm2": {"O*": 11, "Cl*": 2.0, "Cu*": 0.31}, "most_limiting_step": "Cl* + H* → HCl*, in the dose and purge of H2. Its barrier on the bare face is 1.73 eV. Made ten times faster both ways, it raises the growth a few cycles later from 0.0016 to 0.0092, the most of 26 tried that pile up no residue. Over the last 20 of 200 more cycles the mean growth is 0.0024 with that haste, and 0.0012 without."}}, "optB88-vdW": {"outcomes": {"50 to 300 °C": "no growth of CuAl, with solid Al2O3 favoured", "325 to 525 °C": "no growth of CuAl", "550 to 600 °C": "etching", "625 to 650 °C": "etching; a dose converts or removes nearly all of the main solid within reach, so the amounts may depend on that assumed depth"}, "°C": [100, 150, 200, 250, 300, 350, 400], "Cu in a cycle": [0, 0.011, 0, 0, 0, 0, 0], "Al in a cycle": [0, -0.007, 0, 0, -0.018, 0, 0], "Cu from the precursor alone, with no sink for its carbon": [0, 0, 0, 0, 0, 0, 0], "Cu from the precursor alone, if its residues can form solids, and its carbon graphite, with no barrier": [0, 0, 0, 0, 0, 0, 0], "still_changing_in_the_last_cycle": "300 °C", "where_the_film_loses_almost_only_Al,_which_can't_last": "275 °C", "C left in broken ligands by its first dose": [12, 11, 11, 11, 10, 8.8, 5.8], "at_400_°C_where_the_cycles_give_no_growth": {"left_on_each_nm2": {"O*": 11, "Cu*": 8.2, "Cl*": 5.9}, "most_limiting_step": "OH* + H* → H2O*, in the dose and purge of H2. Its barrier on the bare face is 1.41 eV. Made ten times faster both ways, it raises the growth a few cycles later from 8.6e-05 to 0.00038, the most of 28 tried that pile up no residue. Over the last 20 of 200 more cycles the mean growth is 0.00079 with that haste, and 8.6e-05 without."}}, "RPBE": {"outcomes": {"50 °C": "no growth of CuAl, with solid Al2O3 favoured", "75 to 125 °C": "no growth of CuAl, with solid C favoured", "150 to 225 °C": "no growth of CuAl, with solid Al2O3 favoured", "250 °C": "no growth of CuAl, with solid C favoured", "275 °C": "no growth of CuAl, with solid Al2O3 favoured", "300 to 400 °C": "no growth of CuAl", "425 to 475 °C": "etching", "500 to 650 °C": "etching; a dose converts or removes nearly all of the main solid within reach, so the amounts may depend on that assumed depth"}, "°C": [100, 150, 200, 250, 300, 350, 400], "Cu in a cycle": [0, 0, -0.017, 0, 0, 0, -0.061], "Al in a cycle": [0, 0, -0.017, -0.005, 0, 0, -0.061], "Cu from the precursor alone, with no sink for its carbon": [0, 0, 0, 0, 0, 0, 0], "Cu from the precursor alone, if its residues can form solids, and its carbon graphite, with no barrier": [0, 0, 0, 0, 0, 0, 0], "still_changing_in_the_last_cycle": "200 to 225 and 300 °C", "where_the_film_loses_almost_only_Al,_which_can't_last": "275 °C", "C left in broken ligands by its first dose": [12, 8.4, 7.8, 7.6, 7.3, 6.3, 3.0], "at_400_°C_where_the_cycles_give_no_growth": {"left_on_each_nm2": {"O*": 8.2, "Cu*": 8.2, "Cl*": 3.6, "CuCl*": 0.09}}}, "rev-vdW-DF2, if every adsorbate crowds every other": {"50 to 650 °C": "no growth of CuAl, with solid Al2O3 favoured"}, "rev-vdW-DF2, if a metal atom can join or leave the film with one halogen, as at a kink": {"50 to 325 °C": "no growth of CuAl, with solid Al2O3 favoured", "350 to 550 °C": "no growth of CuAl", "575 to 600 °C": "etching", "625 to 650 °C": "etching; a dose converts or removes nearly all of the main solid within reach, so the amounts may depend on that assumed depth"}}, "one_simulated_cycle": {"about": "Cycle 47 of rev-vdW-DF2's simulation at 400 °C, on each nm². Only the largest amounts are given.", "doses": [{"dose": "Cu(acac)2", "gases_given_off_less_taken_up": {}, "left_after_its_purge": {"O*": 11, "Cu*": 8.2, "Cl*": 3.7}, "change_in_solids": {}}, {"dose": "AlCl3", "gases_given_off_less_taken_up": {"AlCl(g)": 0.77, "AlCl3(g)": -0.75, "[AlCl3]2(g)": -0.0099}, "left_after_its_purge": {"O*": 11, "Cu*": 8.2, "Cl*": 5.2}, "change_in_solids": {"Cu(s)": -0.026}}, {"dose": "H2", "gases_given_off_less_taken_up": {"HCl(g)": 1.5, "H2(g)": -0.77}, "left_after_its_purge": {"O*": 11, "Cu*": 8.2, "Cl*": 3.7}, "change_in_solids": {"Cu(s)": 0.026}}]}, "simulated_window_up_to_400_°C": {"rev-vdW-DF2": "none", "r²SCAN+rVV10": "none", "optB88-vdW": "none", "RPBE": "none", "agreement": "No functional has one.", "rev-vdW-DF2, if every adsorbate crowds every other": "none", "rev-vdW-DF2, if a metal atom can join or leave the film with one halogen, as at a kink": "none"}}